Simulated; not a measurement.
{"formula": "Cs3RbZn2Ge2", "space_group": "Pm", "property": "refractive index and optical absorption", "method": {"name": "r²SCAN by independent particles, moved to HSE06's gap, without excitons, local fields, phonons or spin–orbit coupling", "program": "dft", "known_error": "In our tests on 54 crystals with direct gaps over 1.2 eV, it missed the refractive index measured below the gap by 3% on average, while Abbe numbers were about a quarter too high, and absorption near the edge was often only half the measured."}, "caution": "The crystal's structure or ground state is in some doubt; see the notes after the results.", "values": {"refractive_index_at_long_wavelengths": 3.0, "electronic_permittivity": 9.02, "refractive_index_at_589_nm": 3.8, "refractive_index_at_589_nm_by_polarisation": {"at 32° from c": 3.05, "along b": 4.15, "at 53° from a": 4.15}, "birefringence_at_long_wavelengths": 0.599, "birefringence_at_589_nm": 1.101, "abbe_number": null, "onset_of_direct_absorption_at_1_per_μm_eV": 0.97, "onset_above_band_gap_eV": 0.13, "onset_of_direct_absorption_at_10_per_μm_eV": 1.54, "direct_absorption_at_589_nm_per_μm": 34, "efficiency_of_an_ideal_solar_cell_0.5_μm_thick_by_direct_absorption_percent": 24.8}, "structure": {"cell": {"a": 6.683, "b": 6.602, "c": 7.341, "beta": 111.3}, "sites": [["Cs", "1a", 0, 0, 0], ["Cs", "1a", 0.3478, 0, 0.6804], ["Cs", "1b", 0.0904, 0.5, 0.3453], ["Rb", "1b", 0.7515, 0.5, 0.6661], ["Zn", "2c", 0.5458, 0.249, 0.1774], ["Ge", "1a", 0.7452, 0, 0.4086], ["Ge", "1b", 0.36, 0.5, 0.9398]], "relaxed_in": "r²SCAN", "starting_structure": "a calculated one from the Open Quantum Materials Database"}, "ground_state": {"method": "r²SCAN", "program": "dft", "energy_above_hull_meV_per_atom": 1, "magnetic_order": "none"}, "notes_on_the_results": {"notes": ["Every transition is moved up by 0.14 eV, which makes the least direct gap 0.84 eV, as in HSE06. That is also its band gap.", "The transition across r²SCAN's least direct gap, at Γ, is weak: its Kane energy 2|p|²/m is 0.34 eV, as a mean over polarisations. The first transition at that point whose mean Kane energy is 1 eV or more lies 0.67 eV higher.", "Some polarisation reaches 1 per μm at 0.86 eV, and at 1.19 eV all of them do, a spread of 0.33 eV. The first polarisation lies at 22° from a and the last along b, 90° apart.", "Up to 8 eV, the mean ε₂, smoothed by 0.1 eV, has a peak of 12 at 2.2 eV.", "Light of 589 nm lies above the direct gap, so the index there is the real part of a complex one, which we haven't tested and which can change fast with the wavelength. The mean index doesn't rise from 656 nm to 486, where it is 3.80 and 3.03, so it has no Abbe number.", "Sunlight (AM1.5G) offers 52.4 mA/cm² above the band gap of 0.84 eV, of which a film 500 nm thick on a mirror, with no reflection at its front, absorbs 48.5. With only the radiative loss of a perfect absorber with that gap, a film's efficiency would be 24.8%.", "The onsets share the error of HSE06's gap. In our tests on 27 semiconductors to which it gave under 1 eV, HSE06 missed the measured gap by 0.2 eV on average.", "The remaining notes are on the crystal's structure and ground state.", "The crystal's relaxation moved far from the starting structure.", "At its size, the gap in r²SCAN is typically 20 to 40% too narrow, by our tests, and can be under half the real one."]}, "run_times": {"this_property": ["HSE06 single point with band energies (8 atoms, 48 k-points, bands at 3 k-points): 25 s on 16 vCPUs (Intel Xeon).", "r²SCAN single point with independent-particle optics (8 atoms, 120 k-points, 60-point k-mesh for the optics, 96 bands, k·p interpolation between the k-points): 2.5 min on 4 vCPUs (Intel Xeon).", "r²SCAN single point with independent-particle optics (8 atoms, 120 k-points, 1 k-point for the optics, 15 empty bands): 56 s on 4 vCPUs (Intel Xeon).", "Together these used 21 vCPU-minutes."]}}